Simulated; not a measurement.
{"formula": "HfRh5In4", "space_group": "P4/mmm", "property": "orbital make-up of the electronic states", "method": {"name": "r²SCAN, with Löwdin's projections of the states", "program": "our DFT code", "known_error": "In our tests on 61 crystals, our DFT code and VASP agreed within 0.05 eV on a centre and 1 point on a share nine times in ten, but another choice of orbitals often changes a share by 10 to 60% of itself, and typically moves a centre by 0.1 eV, or by 0.3 for an early metal's d and 0.7 for a metal's p."}, "notes": ["Our DFT code projects the states on free atoms' orbitals, made orthogonal by Löwdin's method, and our own script averages over energy, so counts and shares are approximate.", "A shell's centre is the mean energy of the middle 80% of its filled states, over all its element's atoms, and its marks are the means around their 10% and 90% points. Its count includes its share of the bonds, so a formally empty shell has one too.", "Energies are from the Fermi level, and states are counted down to −12 eV, or −17 for Hf 5d, In 5s and In 5p. A shell may have gaps between its marks, so its centre is a mean and needn't be a level. Weight in a distant band can pull a mark far out, and the centre too.", "Densities of states are of both spins, and are converged to about 5%, except beside narrow peaks and in dips. Those at the Fermi level are averaged over about 0.1 eV, so beside a steep edge they take in its tail.", "The rest of the states lies in shells that aren't named, such as most elements' outer s, or in no orbital, as between the atoms. Most metals' empty p shells aren't projected on, so their neighbours' counts and shares take in part of that weight.", "These states are calculated without spin–orbit coupling, which would split Hf 5d and In 5p."], "values": {"filled_shells": {"Hf 5d": {"electrons_per_atom": 2.8, "centre_eV": -3.45, "lower_mark_eV": -5.3, "upper_mark_eV": -1.1}, "Rh 4d": {"electrons_per_atom": 8.5, "centre_eV": -2.74, "lower_mark_eV": -4.6, "upper_mark_eV": -1.3}, "In 5s": {"electrons_per_atom": 1.0, "centre_eV": -7.02, "lower_mark_eV": -9.2, "upper_mark_eV": -4.1}, "In 5p": {"electrons_per_atom": 2.0, "centre_eV": -4.19, "lower_mark_eV": -7.7, "upper_mark_eV": -1.4}}, "states_at_the_fermi_level_per_eV_per_atom": 0.5, "mean_states_per_eV_per_atom_in_ranges_from_the_fermi_level": {"−1.5 to 0 eV": 0.45, "−0.3 to 0 eV": 0.43, "0 to 0.3 eV": 0.45, "0 to 1.5 eV": 0.5}, "shares_at_the_fermi_level_percent": {"Rh 4d": 65, "In 5p": 19, "Hf 5d": 6, "In 5s": 3, "the rest": 7}, "states_at_the_fermi_level_per_eV_per_atom_of_its_element": {"Hf 5d": 0.28, "Rh 4d": 0.65, "In 5s": 0.034, "In 5p": 0.24}}, "structure": {"cell": {"a": 3.262, "c": 15.62}, "sites": [["Hf", "1a", 0, 0, 0], ["Rh", "1d", 0.5, 0.5, 0.5], ["Rh", "2h", 0.5, 0.5, 0.0968], ["Rh", "2h", 0.5, 0.5, 0.2997], ["In", "2g", 0, 0, 0.2015], ["In", "2g", 0, 0, 0.3999]], "relaxed_in": "r²SCAN", "starting_structure": "a calculated one from the Alexandria database"}, "ground_state": {"method": "r²SCAN", "program": "our DFT code", "energy_above_hull_meV_per_atom": 33, "magnetic_order": "none"}, "notes_on_the_results": {"notes": ["Within 1.5 eV of the Fermi level the density of states, per eV and atom and averaged over about 0.1 eV, is highest (1.38) at the lower end of that range. Within 1.5 eV of the Fermi level it is lowest (0.27) at −0.40 eV."]}, "run_times": {"this_property": ["Our DFT code, r²SCAN single point with density of states (10 atoms, 363 k-points, 2,000-point k-mesh for the density of states): 16 s on 16 vCPUs (AMD EPYC)."]}}